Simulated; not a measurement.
{"material": "amorphous SiO₂/largely crystalline HfO₂ with an oxide layer of 75% Nd and 25% Sr", "family": "dipole layers between amorphous silica and largely crystalline hafnia", "design": {"dopant": "Nd", "codopant": "Sr", "share": 25}, "added_cations_1e14_per_cm2": {"Nd": 5.44, "Sr": 1.81}, "method": "Learned potentials made this structure. NEP89 quenched the two films, and PET-MAD relaxed them, and then, with every mass set to 25 u, melted the middle of the stack at 5000 K, held it at 3200 K for 4.5 ps, cooled it to 1400 K in 9 ps and then to 100 K, and relaxed it. r²SCAN in our DFT code at 500 eV (PAW, Γ point, dipole correction) then relaxed it for up to 12 steps, towards 0.12 eV/Å. Atoms tagged 0 stayed where the potentials put them, and those tagged 2 moved as one body. The undoped stacks' and crystalline oxides' values were calculated beforehand in our DFT code, with the same PAW files. A threshold shift is the vacuum step of a blank, which is the same stack with a layer of HfO₂, less this stack's. The learned potential is poor for open 4f shells, so it melted La in place of Nd, and only the DFT relaxation tells the two apart. There Nd is trivalent, with its 4f electrons held in the core, so their levels are left out of the gap.", "check_against_measurements": "This method missed its check: for six elements, differences between mean shifts were 0.32 V off, where 0.25 was allowed and predicting no change gives 0.44. That supports a large change's direction, and not its size. The other quantities are unchecked. No measured shift was compared for Nd. Measured with Sr alone, in other stacks: the most negative of five caps of unknown dose (Kirsch et al., Applied Physics Letters, 2008), whose shifts were 0.25 to 0.6 V in size (Sivasubramani et al., VLSI Symposium 2007).", "limits": "There is no silicon channel, gate metal or fixed charge, and the layer was put at the interface by hand. The potentials have no explicit long-range electrostatics. PET-MAD's energies favour large dipoles more than r²SCAN's do, so it probably exaggerates differences between layers. The slab's free faces can set its gap. The melt's height is fixed by an assumed volume for each oxide, which the added thickness mostly repeats.", "note": "This is one small glass. Its step scatters from glass to glass by 0.6 to 1.2 V, depending on the layer, so only the mean of many is a prediction. A state's shares are as our DFT code divides it among the atoms, and another division would give other shares.", "caution": "Some of these results are doubtful; see the notes after them.", "zero_of_the_shifts": "The blank only adds HfO₂ to HfO₂, which should shift nothing, yet its vacuum step lies 0.26 ± 0.05 V from that of the stack with no layer, for an unknown cause. So the zero of these shifts is unsure by about that much, and those from the blank were mostly more negative than the measured ones.", "threshold_shift_of_all_cells_V": {"mean": -0.916, "standard_error": 0.079, "cells": 127, "mean_from_the_stack_with_no_layer": -0.652}, "r2SCAN": {"vacuum_step_hafnia_less_silica_eV": -0.881, "slab_gap_eV": 3.653, "highest_filled_state_shares": {"O": 0.94, "Si": 0.04, "Hf": 0.0, "Nd": 0.01, "Sr": 0.01}, "lowest_empty_state_shares": {"O": 0.56, "Si": 0.06, "Hf": 0.02, "Nd": 0.25, "Sr": 0.11}, "threshold_shift_V": -0.669, "largest_force_left_eV_per_angstrom": 0.249, "dopants": {"Nd": {"effective_coordination_number": 5.09, "oxygen_bond_angstrom": 2.337, "share_of_its_oxygens_on_Si": 0.29, "share_of_its_oxygens_on_Hf": 0.62}, "Sr": {"effective_coordination_number": 5.21, "oxygen_bond_angstrom": 2.45, "share_of_its_oxygens_on_Si": 0.45, "share_of_its_oxygens_on_Hf": 0.64}}, "Si_O_Si_bridges": 42, "oxygens_on_one_Si": 12, "O_O_bonds": 0}, "structure_from_the_learned_potentials": {"cell_angstrom": [10.5, 10.5, 30.0], "elements": "O O Si O O O O O O O Si O O O Si Si O O Si Si O O Si Si O O Si O Si Si O Si Si Si Si Si O Si Si O Si O Si O O O O O Si O O O O O O Si O O O O O O O Si O O Si O O O O O Hf O O Hf O O O O O Hf Hf Hf O Hf O O O O Hf O O O Hf O O Hf Hf O O O O O O O Hf O O O Hf Hf Hf O O O O O O O O Hf O O O Hf Hf Hf O Hf O Hf O O Hf O O O O Hf Hf Hf O O Nd O O Sr Nd O O O O O Nd Nd Sr Nd Nd O O O O", "tags": "0101110100101101000010010111110001110000000001010000111101111101111110002112122122111122222122111122112112122111211221212211211212222112112212211111111111111111111", "positions_angstrom": [[8.918, 8.432, 8.648], [3.169, 10.104, 12.676], [9.775, 1.052, 7.415], [7.722, 9.893, 10.444], [9.95, 8.456, 11.048], [5.707, 0.775, 11.526], [4.837, 8.443, 8.246], [5.382, 4.631, 15.939], [6.283, 1.078, 8.862], [0.777, 1.049, 6.827], [7.663, 6.102, 12.061], [5.702, 6.305, 5.818], [0.906, 0.564, 11.424], [4.869, 6.491, 10.176], [7.134, 6.383, 6.69], [3.403, 9.005, 11.542], [3.78, 4.45, 5.563], [2.109, 9.531, 5.702], [1.842, 8.138, 6.544], [5.511, 2.351, 8.217], [8.214, 6.624, 13.453], [2.535, 3.349, 7.517], [4.111, 5.93, 6.214], [8.696, 3.421, 10.678], [6.579, 3.515, 7.994], [4.489, 7.974, 12.205], [0.442, 1.535, 10.202], [2.052, 8.266, 11.179], [0.675, 7.585, 11.689], [8.568, 8.492, 10.227], [4.159, 5.885, 7.838], [8.142, 3.76, 7.716], [2.794, 3.078, 9.086], [1.052, 10.408, 15.459], [1.866, 4.958, 11.526], [2.037, 0.756, 12.588], [8.94, 2.442, 7.115], [2.239, 0.499, 6.401], [9.228, 8.556, 7.058], [8.087, 7.658, 6.288], [5.133, 6.892, 8.681], [8.111, 5.044, 6.691], [3.501, 2.99, 6.252], [4.367, 2.756, 9.285], [4.866, 2.257, 6.742], [10.168, 2.788, 10.897], [2.849, 6.98, 5.895], [3.39, 5.492, 12.112], [3.508, 9.333, 8.576], [3.264, 0.193, 7.682], [6.653, 6.576, 8.232], [2.259, 8.384, 8.113], [7.73, 7.194, 10.837], [0.836, 6.12, 10.997], [1.189, 4.25, 12.744], [5.067, 1.414, 15.751], [0.204, 7.961, 6.6], [2.372, 4.232, 10.132], [7.654, 2.17, 10.828], [6.008, 5.791, 12.414], [3.747, 2.294, 15.393], [2.893, 2.115, 12.538], [8.663, 4.085, 9.227], [6.847, 0.772, 10.393], [3.749, 9.717, 10.122], [8.221, 4.594, 11.701], [4.642, 6.423, 11.745], [1.834, 1.846, 9.47], [1.229, 0.654, 13.986], [9.102, 10.183, 6.806], [2.8, 1.732, 5.47], [9.939, 0.973, 9.035], [10.34, 8.127, 24.104], [6.503, 5.124, 18.667], [9.846, 2.436, 19.369], [6.839, 2.879, 24.106], [1.681, 2.832, 20.524], [1.592, 4.172, 24.478], [3.339, 1.404, 22.716], [5.061, 5.377, 20.819], [10.338, 9.378, 22.52], [3.339, 2.878, 24.104], [3.827, 9.058, 16.977], [10.318, 9.184, 20.468], [4.981, 0.061, 20.854], [10.493, 3.99, 20.438], [8.59, 1.733, 24.53], [3.339, 6.655, 22.718], [6.84, 6.654, 22.718], [8.588, 9.422, 24.478], [8.59, 5.542, 23.005], [8.542, 0.052, 20.876], [10.34, 6.656, 22.714], [1.588, 1.731, 24.528], [5.096, 6.683, 18.972], [1.086, 1.178, 16.442], [3.449, 5.256, 18.682], [8.537, 0.984, 18.916], [3.34, 8.128, 24.105], [5.089, 1.732, 24.53], [8.566, 4.926, 20.769], [5.016, 8.021, 20.561], [10.339, 1.405, 22.717], [5.04, 2.806, 20.686], [8.448, 1.287, 16.958], [5.09, 6.982, 24.53], [3.846, 3.886, 16.93], [6.838, 9.377, 22.522], [10.338, 4.129, 22.524], [7.875, 8.249, 15.867], [6.874, 9.04, 20.374], [5.215, 1.382, 19.237], [6.841, 8.127, 24.105], [1.408, 7.946, 20.278], [2.225, 9.327, 15.863], [5.085, 4.172, 24.478], [8.586, 4.174, 24.48], [4.89, 7.401, 16.846], [6.84, 1.405, 22.718], [3.532, 2.664, 18.661], [8.592, 6.981, 24.53], [5.089, 0.291, 23.005], [8.718, 8.003, 20.388], [1.651, 10.456, 20.817], [3.339, 4.128, 22.52], [3.307, 9.192, 20.374], [6.696, 4.104, 20.408], [1.588, 0.292, 23.003], [0.389, 7.308, 17.578], [5.089, 5.542, 23.006], [5.089, 9.422, 24.478], [8.588, 0.293, 23.005], [6.839, 4.127, 22.522], [1.707, 5.352, 20.826], [3.338, 3.951, 20.38], [1.587, 9.422, 24.476], [10.149, 9.637, 15.328], [7.1, 2.473, 19.292], [3.34, 9.376, 22.521], [10.34, 2.878, 24.106], [1.623, 6.477, 18.867], [1.588, 5.542, 23.006], [1.588, 6.982, 24.53], [6.723, 10.423, 18.896], [10.052, 7.211, 15.191], [3.663, 10.385, 18.614], [8.371, 5.61, 16.246], [7.4, 3.498, 16.816], [5.061, 2.529, 12.666], [0.61, 7.558, 13.273], [3.28, 7.881, 18.676], [6.752, 7.765, 18.786], [5.051, 10.288, 15.927], [10.148, 10.201, 18.774], [6.459, 6.555, 15.209], [7.921, 10.34, 15.39], [1.441, 3.084, 14.669], [1.463, 1.332, 18.711], [8.688, 6.54, 18.384], [2.188, 4.538, 16.338], [6.202, 1.711, 14.606], [0.098, 5.106, 18.837], [5.488, 2.003, 17.207]]}, "structure_after_r2SCAN": {"cell_angstrom": [10.5, 10.5, 30.0], "elements": "O O Si O O O O O O O Si O O O Si Si O O Si Si O O Si Si O O Si O Si Si O Si Si Si Si Si O Si Si O Si O Si O O O O O Si O O O O O O Si O O O O O O O Si O O Si O O O O O Hf O O Hf O O O O O Hf Hf Hf O Hf O O O O Hf O O O Hf O O Hf Hf O O O O O O O Hf O O O Hf Hf Hf O O O O O O O O Hf O O O Hf Hf Hf O Hf O Hf O O Hf O O O O Hf Hf Hf O O Nd O O Sr Nd O O O O O Nd Nd Sr Nd Nd O O O O", "tags": "0101110100101101000010010111110001110000000001010000111101111101111110002112122122111122222122111122112112122111211221212211211212222112112212211111111111111111111", "positions_angstrom": [[8.918, 8.432, 8.648], [3.062, 10.197, 12.732], [9.775, 1.052, 7.415], [7.766, 9.954, 10.441], [9.908, 8.465, 11.086], [5.722, 0.753, 11.559], [4.837, 8.443, 8.246], [5.014, 5.414, 15.766], [6.283, 1.078, 8.862], [0.777, 1.049, 6.827], [7.561, 6.187, 12.044], [5.702, 6.305, 5.818], [0.91, 0.599, 11.418], [4.798, 6.586, 10.177], [7.134, 6.383, 6.69], [3.307, 9.075, 11.626], [3.78, 4.45, 5.563], [2.109, 9.531, 5.702], [1.842, 8.138, 6.544], [5.511, 2.351, 8.217], [8.003, 6.812, 13.42], [2.535, 3.349, 7.517], [4.111, 5.93, 6.214], [8.62, 3.475, 10.697], [6.579, 3.515, 7.994], [4.424, 8.026, 12.284], [0.393, 1.557, 10.226], [1.985, 8.259, 11.363], [0.587, 7.566, 11.788], [8.559, 8.517, 10.225], [4.159, 5.885, 7.838], [8.142, 3.76, 7.716], [2.794, 3.078, 9.086], [0.723, 11.059, 15.24], [1.848, 4.975, 11.397], [2.096, 0.995, 12.498], [8.94, 2.442, 7.115], [2.239, 0.499, 6.401], [9.228, 8.556, 7.058], [8.087, 7.658, 6.288], [5.133, 6.892, 8.681], [8.111, 5.044, 6.691], [3.501, 2.99, 6.252], [4.367, 2.756, 9.285], [4.866, 2.257, 6.742], [10.013, 2.721, 10.946], [2.849, 6.98, 5.895], [3.318, 5.534, 12.066], [3.508, 9.333, 8.576], [3.264, 0.193, 7.682], [6.653, 6.576, 8.232], [2.259, 8.384, 8.113], [7.658, 7.238, 10.783], [0.784, 6.15, 10.993], [1.19, 4.048, 12.45], [4.621, 2.184, 15.464], [0.204, 7.961, 6.6], [2.424, 4.363, 9.98], [7.479, 2.296, 10.824], [5.915, 5.796, 12.328], [3.298, 3.081, 15.228], [3.086, 2.171, 12.055], [8.663, 4.085, 9.227], [6.819, 0.778, 10.407], [3.658, 9.678, 10.147], [8.164, 4.673, 11.708], [4.552, 6.494, 11.739], [1.764, 1.928, 9.476], [1.336, 1.275, 13.891], [9.102, 10.183, 6.806], [2.8, 1.732, 5.47], [9.939, 0.973, 9.035], [9.947, 8.861, 23.789], [6.126, 5.828, 18.413], [9.492, 3.117, 19.014], [6.447, 3.613, 23.791], [1.303, 3.541, 20.252], [1.2, 4.906, 24.163], [2.947, 2.138, 22.402], [4.67, 6.094, 20.528], [9.946, 10.112, 22.205], [2.947, 3.611, 23.789], [3.428, 9.773, 16.694], [9.925, 9.906, 20.149], [4.602, 0.786, 20.543], [10.112, 4.653, 20.123], [8.197, 2.467, 24.216], [2.947, 7.388, 22.404], [6.448, 7.388, 22.403], [8.196, 10.156, 24.163], [8.198, 6.275, 22.69], [8.159, 0.782, 20.546], [9.948, 7.39, 22.4], [1.196, 2.465, 24.214], [4.728, 7.418, 18.668], [0.676, 1.807, 16.249], [3.066, 5.991, 18.404], [8.169, 1.676, 18.53], [2.947, 8.862, 23.79], [4.697, 2.465, 24.215], [8.188, 5.646, 20.425], [4.628, 8.752, 20.246], [9.947, 2.139, 22.403], [4.645, 3.52, 20.367], [8.014, 1.985, 16.575], [4.698, 7.715, 24.215], [3.421, 4.676, 16.654], [6.446, 10.111, 22.207], [9.946, 4.862, 22.209], [7.422, 9.106, 15.226], [6.49, 9.78, 20.062], [4.835, 2.099, 18.916], [6.448, 8.86, 23.79], [1.02, 8.665, 20.007], [1.71, 9.854, 15.745], [4.693, 4.906, 24.164], [8.194, 4.908, 24.165], [4.558, 8.168, 16.57], [6.447, 2.138, 22.403], [3.12, 3.385, 18.355], [8.2, 7.715, 24.216], [4.697, 1.025, 22.69], [8.336, 8.724, 20.138], [1.259, 11.183, 20.501], [2.947, 4.862, 22.205], [2.918, 9.9, 20.068], [6.293, 4.788, 20.118], [1.196, 1.026, 22.688], [-0.175, 8.052, 17.44], [4.697, 6.276, 22.691], [4.696, 10.156, 24.164], [8.196, 1.027, 22.69], [6.447, 4.86, 22.207], [1.302, 6.075, 20.51], [2.951, 4.679, 20.069], [1.195, 10.156, 24.161], [9.788, 10.438, 14.835], [6.745, 3.173, 19.0], [2.947, 10.11, 22.206], [9.947, 3.612, 23.791], [1.213, 7.202, 18.584], [1.196, 6.276, 22.691], [1.196, 7.715, 24.215], [6.337, 11.138, 18.579], [9.559, 8.02, 15.116], [3.255, 11.103, 18.324], [7.931, 6.513, 16.157], [7.009, 4.261, 16.576], [5.106, 2.858, 12.133], [0.396, 7.454, 13.352], [2.875, 8.582, 18.384], [6.408, 8.468, 18.515], [4.494, 11.068, 15.581], [9.786, 10.924, 18.458], [6.111, 7.282, 14.981], [7.576, 11.18, 14.843], [0.928, 3.723, 14.648], [1.103, 2.014, 18.506], [8.289, 7.107, 18.36], [1.788, 5.383, 16.064], [5.775, 2.45, 14.304], [-0.232, 5.729, 18.507], [5.143, 2.709, 16.91]]}, "notes_on_the_results": {"known_limit": "Where our DFT code holds a lanthanide's 4f shell in the core, it uses pslibrary's PAW files with an added f projector. That projector was set by agreement with VASP, so a repeat in VASP isn't wholly independent. "}, "run_times": ["melt and quench of 2 cells with the learned potential PET-MAD, 64 runs (163 atoms): 2,033 to 6,012 s each on 4 vCPUs (AMD EPYC, Intel Xeon).", "r²SCAN relaxation in our DFT code, 127 runs (163 atoms): 137 to 803 s each on 16 vCPUs (AMD EPYC, Intel Xeon).", "HSE06 single point in our DFT code, 4 runs (163 atoms): 498 to 912 s each on 16 vCPUs (AMD EPYC, Intel Xeon)."]}